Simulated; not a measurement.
{"formula": "CdMn2Br6", "space_group": "C2/m", "property": "refractive index and optical absorption", "method": {"name": "r²SCAN+U+rVV10 by independent particles, moved to HSE06's gap, without excitons, local fields, phonons or spin–orbit coupling", "program": "dft", "known_error": "We have no test on magnets, and in our tests on 54 other crystals with direct gaps over 1.2 eV, it missed the refractive index measured below the gap by 3% on average."}, "notes": ["In a magnet one shift for all transitions is crude, and those within an ion's own shell, which colour many such crystals, are missing. Local fields would lower the index and the absorption most for light polarised perpendicular to its layers. In our tests on four layered semiconductors, that index less the one within the layers was 0.2 to 0.6 too high, so a large birefringence may be half the real one, and a small one many times too small or of the wrong sign.", "The onsets share the error of HSE06's gap. We have no test on such salts of divalent manganese, and in our tests on ten ionic halides without moments, to which it gave 4 to 6 eV, HSE06 was 1.1 to 2.6 eV narrower than the measured band gap.", "The remaining notes are on the crystal's structure and ground state.", "In our tests on five chlorides and bromides, the gap in r²SCAN with a U was up to 1.5 eV too narrow.", "r²SCAN+U+rVV10 can choose the wrong magnetic order, or give one to a crystal that really has none."], "values": {"refractive_index_at_long_wavelengths": 1.96, "electronic_permittivity": 3.84, "refractive_index_at_589_nm": 2.01, "refractive_index_at_589_nm_by_polarisation": {"at 38° from c": 1.98, "along b": 2.02, "at 50° from a": 2.03}, "birefringence_at_long_wavelengths": 0.044, "birefringence_at_589_nm": 0.05, "abbe_number": 28, "onset_of_direct_absorption_at_1_per_μm_eV": 4.68, "onset_above_band_gap_eV": 0.65, "onset_of_direct_absorption_at_10_per_μm_eV": 5.21, "direct_absorption_at_589_nm_per_μm": 0, "efficiency_of_an_ideal_solar_cell_0.5_μm_thick_by_direct_absorption_percent": 0.0}, "structure": {"cell": {"a": 16.861, "b": 3.9, "c": 7.738, "beta": 102.36}, "sites": [["Cd", "2a", 0, 0, 0], ["Mn", "4i", 0.3324, 0, 0.6653], ["Br", "4i", 0.1686, 0, 0.093], ["Br", "4i", 0.1687, 0, 0.5777], ["Br", "4i", 0.4966, 0, 0.745]], "relaxed_in": "r²SCAN+U+rVV10 (U = 1.7 eV on Mn)", "starting_structure": "a calculated one from the Alexandria database"}, "ground_state": {"method": "r²SCAN+U+rVV10", "program": "dft", "energy_above_hull_meV_per_atom": 2, "magnetic_order": "antiferromagnetic"}, "notes_on_the_results": {"notes": ["Every transition is moved up by 0.64 eV, which makes the least direct gap 4.03 eV, as in HSE06. That is also its band gap.", "The transition across r²SCAN+U+rVV10's least direct gap is forbidden or nearly so: its Kane energy 2|p|²/m is under 0.01 eV. The first transition at that point whose mean Kane energy is 1 eV or more lies 0.66 eV higher.", "Direct absorption that is under 1 per μm, but can still matter in a thick piece, begins at the least direct gap of 4.03 eV.", "Some polarisation reaches 1 per μm at 4.60 eV, and at 4.87 eV all of them do, a spread of 0.27 eV. The first polarisation lies at 12° from a and the last along b, 90° apart.", "Up to 11 eV, the mean ε₂, smoothed by 0.1 eV, has a peak of 6.3 at 7.8 eV."]}, "run_times": {"this_property": ["HSE06 single point with band energies (18 atoms, 15 k-points, bands at 5 k-points, spin-polarised): 79 s on 16 vCPUs (Intel Xeon).", "r²SCAN+U+rVV10 single point with independent-particle optics (18 atoms, 80 k-points, 40-point k-mesh for the optics, 201 bands, k·p interpolation between the k-points, spin-polarised): 2.4 min on 16 vCPUs (Intel Xeon).", "r²SCAN+U+rVV10 single point with independent-particle optics (18 atoms, 80 k-points, 1 k-point for the optics, 58 empty bands, spin-polarised): 65 s on 16 vCPUs (Intel Xeon).", "Together these used 76 vCPU-minutes."]}}